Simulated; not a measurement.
{"formula": "Pd3AuB", "space_group": "Pm-3m", "property": "orbital make-up of the electronic states", "method": {"name": "r²SCAN, with Löwdin's projections of the states", "program": "our DFT code", "known_error": "In our tests on 61 crystals, our DFT code and VASP agreed within 0.05 eV on a centre and 1 point on a share nine times in ten, but another choice of orbitals often changes a share by 10 to 60% of itself, and typically moves a centre by 0.1 eV, or by 0.3 for an early metal's d and 0.7 for a metal's p."}, "notes": ["Our DFT code projects the states on free atoms' orbitals, made orthogonal by Löwdin's method, and our own script averages over energy, so counts and shares are approximate.", "A shell's centre is the mean energy of the middle 80% of its filled states, over all its element's atoms, and its marks are the means around their 10% and 90% points. Its count includes its share of the bonds, so a formally empty shell has one too.", "Energies are from the Fermi level, and states are counted down to −12 eV, or −17 for B 2p. A shell may have gaps between its marks, so its centre is a mean and needn't be a level. Weight in a distant band can pull a mark far out, and the centre too.", "Densities of states are of both spins, and are converged to about 5%, except beside narrow peaks and in dips. Those at the Fermi level are averaged over about 0.1 eV, so beside a steep edge they take in its tail.", "The rest of the states lies in shells that aren't named, such as most elements' outer s, or in no orbital, as between the atoms. Most metals' empty p shells aren't projected on, so their neighbours' counts and shares take in part of that weight.", "These states are calculated without spin–orbit coupling, which would split Au 5d."], "values": {"filled_shells": {"Pd 4d": {"electrons_per_atom": 9.2, "centre_eV": -3.08, "lower_mark_eV": -5.6, "upper_mark_eV": -1.2}, "Au 5d": {"electrons_per_atom": 9.8, "centre_eV": -3.37, "lower_mark_eV": -4.8, "upper_mark_eV": -1.4}, "B 2p": {"electrons_per_atom": 2.3, "centre_eV": -4.93, "lower_mark_eV": -6.6, "upper_mark_eV": -1.3}}, "states_at_the_fermi_level_per_eV_per_atom": 0.09, "mean_states_per_eV_per_atom_in_ranges_from_the_fermi_level": {"−1.5 to 0 eV": 0.94, "−0.3 to 0 eV": 0.15, "0 to 0.3 eV": 0.065, "0 to 1.5 eV": 0.33}, "shares_at_the_fermi_level_percent": {"Pd 4d": 43, "B 2p": 20, "Au 5d": 6, "the rest": 31}, "states_at_the_fermi_level_per_eV_per_atom_of_its_element": {"Pd 4d": 0.065, "Au 5d": 0.028, "B 2p": 0.092}}, "structure": {"cell": {"a": 4.162}, "sites": [["Pd", "3c", 0, 0.5, 0.5], ["Au", "1a", 0, 0, 0], ["B", "1b", 0.5, 0.5, 0.5]], "relaxed_in": "r²SCAN", "starting_structure": "a calculated one from the Alexandria database"}, "ground_state": {"method": "r²SCAN", "program": "our DFT code", "energy_above_hull_meV_per_atom": 82, "magnetic_order": "none"}, "notes_on_the_results": {"notes": ["Within 1.5 eV of the Fermi level the density of states, per eV and atom and averaged over about 0.1 eV, is highest (2.43) at −1.25 eV. Within 1.5 eV of the Fermi level it is lowest (0.065) at +0.15 eV.", "The remaining notes are on the crystal's structure and ground state.", "Spin–orbit coupling takes the ground state's density of states at the Fermi level from 0.09 to 0.11 per eV per atom."]}, "run_times": {"this_property": ["Our DFT code, r²SCAN single point with density of states (5 atoms, 9×9×9 k-mesh, 16×16×16 k-mesh for the density of states): 20 s on 4 vCPUs (Intel Xeon)."]}}